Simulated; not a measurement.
{"formula": "Sr2Co3O8", "space_group": "P-1", "property": "effective masses", "method": {"name": "r²SCAN+U without spin–orbit coupling or phonons, as the bare bands' conductivity masses, averaged over each edge's carriers at 300 K", "program": "The DFT code and BoltzTraP2 26.3.1"}, "notes": ["A carrier's mass is the harmonic mean over directions.", "The distance to the next band is the least at one k-point, among the states within 0.1 eV of the edge.", "A density-of-states mass is that of one band with both spins which would hold as many carriers.", "The moments are held in their order, which a real crystal may have lost at 300 K. Another order, even of nearly the same energy, can halve or double a heavy mass.", "Values are capped at 50 mₑ. A heavier mass is only rough, and the interpolation's noise can make it far too light.", "These masses can depend strongly on the U, and with the same U two codes differed by a quarter in one of our tests. Real carriers in such a crystal may hop as small polarons, which are left out.", "Coordinates of k are in the reciprocal axes of the conventional cell.", "The remaining notes are on the crystal's structure and ground state.", "In our tests on oxides, the gap in r²SCAN with a U missed measured ones by 0.5 eV on average, and was about as often too wide as too narrow.", "r²SCAN+U can choose the wrong magnetic order, or give one to a crystal that really has none.", "With a U, an order of the d orbitals can distort a crystal far more than it really does."], "caution": "Some of these results are doubtful; see the notes after them.", "values": {"electron_mass_mₑ": 28, "electron_masses_by_direction_mₑ": {"at 23° from [10−1]": 17, "at 23° from the normal to the bc plane": 35, "at 18° from b": "over 50"}, "electron_density_of_states_mass_mₑ": 14, "effective_density_of_conduction_states_at_300_K_per_cm3": 1.3e+21, "conduction_bottom_at": "zone-boundary point k = (0.5, 0, 0)", "distance_to_the_next_conduction_band_of_its_spin_eV": 0.13, "distance_to_the_conduction_bottom_of_the_other_spin_eV": 0.09, "hole_mass_mₑ": 3.6, "hole_masses_by_direction_mₑ": {"at 5° from [011]": 2.2, "at 4° from [01−1]": 4.4, "at 5° from the normal to the bc plane": 7.3}, "hole_density_of_states_mass_mₑ": 2.3, "effective_density_of_valence_states_at_300_K_per_cm3": 8.9e+19, "valence_top_at": "zone-boundary point k = (0.5, 0, −0.5)", "distance_to_the_next_valence_band_of_its_spin_eV": 0.09, "distance_to_the_valence_top_of_the_other_spin_eV": 0.14}, "structure": {"cell": {"a": 4.981, "b": 5.789, "c": 6.341, "alpha": 115.2, "beta": 106.97, "gamma": 90.52}, "sites": [["Sr", "2i", 0.1788, 0.7202, 0.4477], ["Co", "1a", 0, 0, 0], ["Co", "2i", 0.4961, 0.2542, 1], ["O", "2i", 0.1101, 0.6929, 0.8268], ["O", "2i", 0.1257, 0.1282, 0.8154], ["O", "2i", 0.3981, 0.0813, 0.1831], ["O", "2i", 0.4771, 0.5818, 0.1985]], "relaxed_in": "r²SCAN+U (U = 2.3 eV on Co)", "starting_structure": "a guess, made by putting other elements into another crystal's structure, and relaxing or resizing it with learned potentials"}, "ground_state": {"method": "r²SCAN+U", "program": "dft", "energy_above_hull_meV_per_atom": 70, "magnetic_order": "ferrimagnetic", "kind_of_order_is_decided_in_this_method": false}, "notes_on_the_results": {"notes": ["Electrons, whose edge lies at the zone-boundary point k = (0.5, 0, 0): 16.9 mₑ at 23° from [10−1], 35.2 at 23° from the normal to the bc plane and 53 at 18° from b, with a harmonic mean of 28.2. Their density-of-states mass, that of one band with both spins which would hold as many carriers as all their valleys do, is 13.9 mₑ. At the edge's own wavevector, the next band of its spin lies 0.29 eV higher. Among the states within 0.1 eV of the edge, that vertical distance falls to about 0.13 eV. The other spin's edge lies about 0.09 eV higher.", "The gap of these bands, 1.49 eV, is well under HSE06's, 2.57, but HSE06 can overstate the gaps of such compounds, so either may be the nearer.", "The remaining notes are on the crystal's structure and ground state.", "The crystal's relaxation began in space group C2/m with 13 atoms in the primitive cell, and didn't keep that symmetry.", "Learned potentials relaxed some other structures of this formula and put them higher, and DFT didn't calculate them, so one may still be lower.", "The magnetic order is undecided, since the lowest states are too close to rank with confidence.", "The gap depends on the order: in r²SCAN+U and on the same k-points, another state, with opposed spins and no net moment, has a gap that is 0.11 eV wider."], "on_the_method": {"known_error": "We have no test on magnets or on bands as narrow as its electrons' and holes', whose masses depend strongly on the functional and the U, and whose real carriers often hop as small polarons."}}, "run_times": {"this_property": ["r²SCAN+U single point with band energies, 5 runs (13 atoms, 288 k-points, spin-polarised): from 34 s (bands at 1 k-point) to 83 s (bands at 320 k-points) on 16 vCPUs (AMD EPYC), summing to 5.0 min.", "BoltzTraP2, band interpolation and Boltzmann transport (13 atoms, 12 bands, 449 irreducible k-points): 8 s on 4 vCPUs (Intel Xeon).", "Together these used 80 vCPU-minutes."]}}